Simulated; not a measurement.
{"formula": "Gd3AlC", "space_group": "Pm-3m", "property": "magnetic moments under pressure", "method": {"name": "r²SCAN, from cells of slightly less and more volume with the shape and atoms relaxed, at 0 K", "program": "dft", "known_error": "In our tests of r²SCAN on three strongly magnetic metals, the net moment's fall with pressure was within 12% of the measured one in two of them, but three times too small in YFe₂, and in 29 crystals whose d ln m/d ln V was 1 or more, another meta-GGA found no magnetic order in half, and typically differed by a factor of two in the rest."}, "notes": ["The remaining notes are on the crystal's structure and ground state.", "r²SCAN can choose the wrong magnetic order in a metal."], "caution": "The crystal's structure or ground state is in some doubt; see the notes after the results.", "values": {"log_moment_slope_with_log_volume": 0.05, "hydrostatic_bulk_modulus_GPa": 75.3}, "structure": {"cell": {"a": 4.944}, "sites": [["Gd", "3c", 0, 0.5, 0.5], ["Al", "1a", 0, 0, 0], ["C", "1b", 0.5, 0.5, 0.5]], "relaxed_in": "r²SCAN", "starting_structure": "a calculated one from the Materials Project"}, "ground_state": {"method": "r²SCAN", "program": "dft", "energy_above_hull_meV_per_atom": 0, "magnetic_order": "antiferromagnetic"}, "notes_on_the_results": {"notes": ["With 2% less and more volume (steps of 0.02 in ln V), and the shape and atoms relaxed, in the same magnetic order, the pressure changes by +1.55 and −1.46 GPa, which is a bulk modulus of 75.3 GPa.", "The integral of the spin density's size, which is 4.48 μB per atom, changes by −0.10% when squeezed and by +0.10% when stretched, so d ln m/d ln V is 0.05.", "The remaining notes are on the crystal's structure and ground state.", "In its magnetic order, a distortion strains the crystal by up to 0.3% and shifts atoms by up to 0.05 Å, which is averaged out in the structure that is given."]}, "run_times": {"this_property": ["r²SCAN relaxation in a fixed cell, 5 runs (10 atoms, 384 k-points, spin-polarised): from 34 s (3 steps) to 53 s (5 steps) on 16 vCPUs (AMD EPYC), summing to 3.5 min."]}}